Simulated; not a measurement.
{"formula": "CaCrO4", "space_group": "Cmcm", "property": "orbital make-up of the electronic states", "method": {"name": "r²SCAN, with Löwdin's projections of the states", "program": "our DFT code", "known_error": "In our tests on 61 crystals, our DFT code and VASP agreed within 0.05 eV on a centre and 1 point on a share nine times in ten, but another choice of orbitals often changes a share by 10 to 60% of itself, and typically moves a centre by 0.1 eV, or by 0.3 for an early metal's d and 0.7 for a metal's p."}, "notes": ["Our DFT code projects the states on free atoms' orbitals, made orthogonal by Löwdin's method, and our own script averages over energy, so counts and shares are approximate.", "A shell's centre is the mean energy of the middle 80% of its filled states, over all its element's atoms, and its marks are the means around their 10% and 90% points. Its count includes its share of the bonds, so a formally empty shell has one too.", "What a shell has below the lowest energy that is counted, as in the 2s bands of N, O and F, is left out, so its count can be short.", "Energies are from the valence-band top, and states are counted down to −12 eV. A shell may have gaps between its marks, so its centre is a mean and needn't be a level. Weight in a distant band can pull a mark far out, and the centre too.", "The shares of the highest filled and the lowest empty state are means over any states that are degenerate with them. Those within 0.3 eV can differ, since a flatter band nearby can outweigh that state.", "The rest of the states lies in shells that aren't named, such as most elements' outer s, or in no orbital, as between the atoms. Most metals' empty p shells aren't projected on, so their neighbours' counts and shares take in part of that weight.", "The empty d shell of Ca is projected on for the shares, and not for the counts.", "The d shell of Ca is wide enough to take in part of the neighbours' states, so its weight in the filled states can be too high.", "The remaining notes are on the crystal's structure and ground state.", "In a chromate or an alkali metal's vanadate, the gap in r²SCAN can be too wide, as four were by 15 to 23% in our tests."], "structure": {"cell": {"a": 5.674, "b": 8.735, "c": 7.357}, "sites": [["Ca", "4a", 0, 0, 0], ["Cr", "4c", 0, 0.3657, 0.25], ["O", "8f", 0, 0.2611, 0.0689], ["O", "8g", 0.2416, 0.474, 0.25]], "relaxed_in": "r²SCAN", "starting_structure": "a guess, made by putting other elements into another crystal's structure, and relaxing or resizing it with learned potentials"}, "values": {"filled_shells": {"Cr 3d": {"electrons_per_atom": 3.9, "centre_eV": -3.55, "lower_mark_eV": -4.0, "upper_mark_eV": -3.0}, "O 2p": {"electrons_per_atom": 4.8, "centre_eV": -1.94, "lower_mark_eV": -3.8, "upper_mark_eV": -0.4}}, "shares_within_0.3_eV_of_the_valence_band_top_percent": {"O 2p": 98, "Ca 3d": 1, "the rest": 1}, "shares_within_0.3_eV_of_the_conduction_band_bottom_percent": {"Cr 3d": 54, "O 2p": 37, "Ca 3d": 4, "the rest": 5}, "shares_of_the_highest_filled_state_percent": {"O 2p": 99, "the rest": 1}, "shares_of_the_lowest_empty_state_percent": {"Cr 3d": 56, "O 2p": 31, "Ca 3d": 10, "the rest": 3}}, "ground_state": {"method": "r²SCAN", "program": "our DFT code", "energy_above_hull_meV_per_atom": 41, "magnetic_order": "none"}, "notes_on_the_results": {"notes": ["The remaining notes are on the crystal's structure and ground state.", "The crystal lies 41 meV per atom above another structure of this formula, a measured one (COD 1010939) in space group I4_1/amd."]}, "run_times": {"this_property": ["Our DFT code, r²SCAN single point with density of states, 2 runs (12 atoms, 144 k-points, 1,152-point k-mesh for the density of states): 15 to 17 s each on 16 vCPUs (AMD EPYC).", "Of these, the runs added for the analysis of the shells (methods run: r²SCAN) used 4.0 vCPU-minutes.", "Of these, the runs added for the analysis of the band edges (methods run: r²SCAN) used 4.5 vCPU-minutes.", "A calculation may also rest on runs that weren't added for it."]}}